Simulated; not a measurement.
{"formula": "Bi3Te2Se", "space_group": "P-3m1", "property": "relaxed structure and formation energy", "method": {"name": "r²SCAN+rVV10", "program": "dft", "known_error": "On layered crystals in our tests, it missed measured formation enthalpies by 0.08 eV per atom and volumes by 1.9% on average. Its competing phases and elements may have used any of our builds. Put on one zero, their energies agreed within 0.13 meV per atom in nine of ten, but about one magnetic run in fifty ended in another state."}, "notes": ["The values with spin–orbit coupling rest on a further run, with no atom moved. All the others leave it out. In our tests on four compounds of Pb, formation energies lay 0.12 eV per atom below measured enthalpies on average without the coupling, and 0.03 below with it.", "The hull is built from a list of measured and predicted phases of these elements, in the same method. Most of those were relaxed by a learned potential and then loosely by DFT, which in a few left the potential's cell as it was.", "Without spin–orbit coupling, which lowers free atoms of Tl, Pb, Bi and Po, the cohesive energy is too high.", "A label such as Bi1 counts that element's sites, in the structure's order.", "The formation energy is relative to rhombohedral Bi, trigonal Te and trigonal Se."], "caution": "Some of these results are doubtful; see the notes after them.", "structure": {"cell": {"a": 4.354, "c": 24.275}, "sites": [["Bi", "2c", 0, 0, 0.112], ["Bi", "2d", "1/3", "2/3", 0.2816], ["Bi", "2d", "1/3", "2/3", 0.5347], ["Te", "2c", 0, 0, 0.3538], ["Te", "2d", "1/3", "2/3", 0.8026], ["Se", "2d", "1/3", "2/3", 0.0535]], "relaxed_in": "r²SCAN+rVV10", "before_relaxation": {"source": "a calculated one from the Open Quantum Materials Database", "space_group": "P-3m1", "cell": {"a": 4.411, "c": 24.593}, "sites": [["Bi", "2c", 0, 0, 0.1214], ["Bi", "2d", "1/3", "2/3", 0.2884], ["Bi", "2d", "1/3", "2/3", 0.5345], ["Te", "2c", 0, 0, 0.36], ["Te", "2d", "1/3", "2/3", 0.7942], ["Se", "2d", "1/3", "2/3", 0.0641]]}}, "values": {"formation_energy_eV_per_atom": -0.253, "energy_above_hull_meV_per_atom": 32, "cohesive_energy_eV_per_atom": 2.81, "band_gap_eV": 0.0, "states_at_fermi_level_per_eV_per_atom": 0.03, "unenhanced_sommerfeld_coefficient_mJ_per_K2_per_mol_of_atoms": 0.07, "density_g_per_cm3": 8.01, "volume_Å3_per_atom": 33.21, "magnetic_order": "none", "formation_energy_with_spin_orbit_eV_per_atom": -0.188, "band_gap_with_spin_orbit_eV": 0.0, "states_at_fermi_level_with_spin_orbit_per_eV_per_atom": 0.08, "dimensions_of_bonding": 2, "is_polar": false, "nearest_neighbours_Å": {"Bi–Se": 2.89, "Bi–Bi": 3.03, "Bi–Te": 3.07}, "neighbours": {"Bi1": "3 Se at 2.89 Å and 3 Te at 3.26 Å [BiSe₃Te₃ octahedron, angles 84 to 98°]", "Bi2": "6 Te (3 at 3.07 and 3 at 3.24 Å) [BiTe₆ octahedron, angles 84 to 92°]", "Bi3": "3 Bi at 3.03 Å and 3 Te at 3.69 Å", "Te1": "6 Bi (3 at 3.07 and 3 at 3.69 Å)", "Te2": "6 Bi (3 at 3.24 and 3 at 3.26 Å)", "Se": "3 Bi at 2.89 Å"}, "lowest_mixture_of_other_formulas": [{"formula": "Bi2Te2Se", "space_group": "R-3m", "share_of_atoms": 0.833, "formation_energy_eV_per_atom": -0.343, "structure_is_from": "the Materials Project"}, {"formula": "Bi", "share_of_atoms": 0.167}], "energy_above_that_mixture_meV_per_atom": 32}, "notes_on_the_results": {"notes": ["DFT reaches this structure both by itself and after a learned potential has taken the relaxation's first steps. No distortion of lower symmetry was looked for, except any that an order of spins or orbitals brings, so the crystal may be unstable against one.", "The states at the Fermi level are averaged over about 0.1 eV. Its bands overlap so little that this average may be what gives it most of them, so they and the Sommerfeld coefficient are only rough.", "Through its 3 Te and 3 Se, Bi1 shares edges with 9 Bi, and corners with 3 Bi (Bi–Te–Bi 180°). Through its 6 Te, Bi2 shares edges with 12 Bi, and corners with 6 Bi (Bi–Te–Bi 168 to 180°). Through its 3 Te, Bi3 shares edges with 3 Bi, and corners with 9 Bi (Bi–Te–Bi 72 to 168°).", "The strongest bonds, judged by their lengths, form layers, and the shortest contact between those is Se–Se at 3.62 Å.", "Another structure of this formula, one from OQMD in space group P-3m1 too but with its atoms arranged differently, lies 31 meV per atom below the crystal. That structure has a formation energy of −0.284 eV per atom and 33.1 Å³ per atom, and is listed with 12 atoms in its primitive cell. On its own mesh of k-points, that structure's gap is zero in r²SCAN+rVV10.", "No moments survive from a start with parallel spins.", "It has no gap, as the valence and conduction bands overlap, by at least 0.06 eV.", "With spin–orbit coupling it has no gap, as the valence and conduction bands touch. Without it there is none, as they overlap by at least 0.06 eV.", "Its bands, in r²SCAN+rVV10, touch or overlap only slightly, and that functional can close a real gap."]}, "run_times": {"relaxation_and_ground_state": ["The learned potential PET-MAD, first guess at the structure, which DFT may not use (12 atoms): 13 s on 4 vCPUs (Intel Xeon).", "r²SCAN+rVV10 single point, 4 runs (12 atoms): from 9 s (36 k-points, light settings) to 14 s (27 k-points, spin-polarised) on 4 vCPUs (AMD EPYC), summing to 48 s.", "r²SCAN+rVV10 relaxation, 4 runs (12 atoms): from 10 s (144 k-points, 2 steps) to 20 s (144 k-points, 8 steps) on 16 vCPUs (AMD EPYC), summing to 62 s.", "r²SCAN+rVV10 relaxation (12 atoms, 27 k-points, 4 steps): 15 s on 4 vCPUs (AMD EPYC).", "r²SCAN+rVV10 single point with band energies, 3 runs (12 atoms, 98 k-points): from 4 s (bands at 15 k-points) to 19 s (bands at 233 k-points) on 16 vCPUs (AMD EPYC), summing to 33 s.", "r²SCAN+rVV10 single point with band energies, 2 runs (12 atoms, 98 k-points): 14 s (bands at 4 k-points) and 22 s (bands at 14 k-points) on 4 vCPUs (AMD EPYC).", "r²SCAN+rVV10 single point with density of states (12 atoms, 98 k-points, 784-point k-mesh for the density of states): 22 s on 16 vCPUs (AMD EPYC).", "r²SCAN+rVV10+SOC single point with density of states (12 atoms, 98 k-points, 784-point k-mesh for the density of states): 4.1 min on 16 vCPUs (AMD EPYC).", "r²SCAN+rVV10+SOC single point with band energies, 2 runs (12 atoms, 98 k-points): 22 s (bands at 10 k-points) and 36 s (with a search for the band edges over many further k-points) on 16 vCPUs (AMD EPYC).", "Together these used 2.0 vCPU-hours."]}}